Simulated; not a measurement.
{"formula": "C16H14OS", "space_group": "Pc", "property": "spin–orbit splittings at the band edges", "method": {"name": "r²SCAN with spin–orbit coupling", "program": "dft", "known_error": "In our tests on 11 semiconductors with no atom heavier than tellurium, r²SCAN's split-off energies were typically 5% under the measured ones (in Carrier and Wei, arXiv:cond-mat/0403409), while its gaps are usually too narrow, and its spin splittings have had only one test against measurement (Sakano et al., arXiv:1205.3005)."}, "notes": ["The bands, and so the gap, were made self-consistent with spin–orbit coupling, with no atom moved.", "Coordinates of k are in the reciprocal axes of the conventional cell.", "The remaining notes are on the crystal's structure and ground state.", "In a crystal of molecules, the gap in r²SCAN+rVV10 was typically 35 to 45% narrower than by G₀W₀ in our tests."], "values": {"r²SCAN_gap_without_the_coupling_eV": 3.55, "r²SCAN_gap_with_the_coupling_eV": 3.55, "valence_top_at": "near k = (0.5, 0.21, 0)", "conduction_bottom_at": "near k = (0.13, 0.5, −0.29)", "valence_spin_splitting_meV": 1, "conduction_spin_splitting_meV": 1}, "structure": {"cell": {"a": 7.876, "b": 10.598, "c": 7.823, "beta": 111.31}, "sites": [["C", "2a", 0, 0.0202, 0], ["C", "2a", 0.05, 0.3766, 0.6066], ["C", "2a", 0.0631, 0.2544, 0.1853], ["C", "2a", 0.1766, 0.0665, 0.0853], ["C", "2a", 0.2107, 0.1827, 0.1805], ["C", "2a", 0.3399, 0.3294, 0.8329], ["C", "2a", 0.4011, 0.2131, 0.2578], ["C", "2a", 0.4672, 0.3316, 0.3667], ["C", "2a", 0.5043, 0.1231, 0.2184], ["C", "2a", 0.6705, 0.347, 0.4486], ["C", "2a", 0.7593, 0.4402, 0.386], ["C", "2a", 0.776, 0.2698, 0.5918], ["C", "2a", 0.8566, 0.0925, 0.0092], ["C", "2a", 0.8879, 0.2094, 0.0993], ["C", "2a", 0.9464, 0.4557, 0.4647], ["C", "2a", 0.9645, 0.2828, 0.6712], ["H", "2a", 0.0408, 0.2206, 0.7822], ["H", "2a", 0.0863, 0.3449, 0.2542], ["H", "2a", 0.3338, 0.2278, 0.8065], ["H", "2a", 0.2946, 0.3487, 0.9468], ["H", "2a", 0.4062, 0.4126, 0.2787], ["H", "2a", 0.4099, 0.3341, 0.4755], ["H", "2a", 0.4795, 0.3622, 0.8679], ["H", "2a", 0.6508, 0.1222, 0.2589], ["H", "2a", 0.6816, 0.5021, 0.2742], ["H", "2a", 0.7105, 0.1971, 0.644], ["H", "2a", 0.7178, 0.0586, 0.9448], ["H", "2a", 0.7738, 0.2656, 0.102], ["H", "2a", 0.9762, 0.0694, 0.4283], ["H", "2a", 1.0138, 0.4706, 0.9172], ["O", "2a", 0.2332, 0.3983, 0.6737], ["S", "2a", 0.3787, -0.001, 0.0897]], "relaxed_in": "r²SCAN+rVV10", "starting_structure": "a measured one from the Crystallography Open Database"}, "ground_state": {"method": "r²SCAN+rVV10", "program": "dft", "energy_above_hull_meV_per_atom": 166, "magnetic_order": "none"}, "notes_on_the_results": {"notes": ["Without the coupling, neither edge is a threefold level that lies clear of the other bands, so no split-off energy is given.", "Spins at the valence edge: the band's two branches lie within 1 meV of each other. The edge lies 0.123 Å⁻¹ from the zone-boundary point k = (0.5, 0, 0), where time reversal makes them meet, and 2.6 meV higher than the band there. That is more than the splitting, so the edge has been moved by something else, and no linear coefficient describes it.", "Spins at the conduction edge: the band's two branches lie within 1 meV of each other. The edge is a valley away from the k-points at which time reversal makes them meet, so it has no linear coefficient.", "The remaining notes are on the crystal's structure and ground state.", "Its volume ends 7% smaller than in the measured structure from which it began. The calculation leaves out thermal and zero-point expansion."]}, "run_times": {"this_property": ["r²SCAN single point, 2 runs (64 atoms): 10 s (20 k-points) and 20 s (60 k-points) on 16 vCPUs (AMD EPYC).", "r²SCAN single point with band energies, 3 runs (64 atoms, 20 k-points): from 13 s (bands at 10 k-points) to 41 s (bands at 60 k-points) on 16 vCPUs, summing to 91 s.", "r²SCAN+SOC single point with band energies (64 atoms, 20 k-points, with a search for the band edges over many further k-points): 2.4 min on 16 vCPUs (AMD EPYC).", "Together these used 70 vCPU-minutes."]}}